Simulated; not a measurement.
{"formula": "Ba2Ca2Au3", "space_group": "C2/m", "property": "plasma frequency and Fermi velocity", "method": {"name": "r²SCAN", "program": "The DFT code and BoltzTraP2 26.3.1", "known_error": "In our tests on 28 metals, its plasma frequencies missed the measured ones by 13% in the median and were mostly too high, most of all in the magnets Fe and FeSn, at 1.7 and 2.6 times the measured."}, "notes": ["BoltzTraP2 interpolated the bands from 947 irreducible k-points. The sums over the Fermi surface are at 300 K, without spin–orbit coupling. The plasma frequency is Drude's, unscreened. All electrons are taken to have one mean free path λ, which isn't calculated. Correlations that make electrons heavier are left out."], "structure": {"cell": {"a": 17.655, "b": 4.722, "c": 14.101, "beta": 126.3}, "sites": [["Ba", "4i", 0.1143, 0, 0.4683], ["Ba", "4i", 0.2275, 0, 0.8229], ["Ca", "4i", 0.0859, 0, 0.1553], ["Ca", "4i", 0.4415, 0, 0.1723], ["Au", "4i", 0.1307, 0, 0.9807], ["Au", "4i", 0.3491, 0, 0.6865], ["Au", "4i", 0.4315, 0, 0.3769]], "relaxed_in": "r²SCAN", "starting_structure": "a calculated one from the Alexandria database"}, "values": {"plasma_frequency_eV": 2.04, "rms_fermi_velocity_1e5_m_per_s": 3.05, "resistivity_times_mean_free_path_1e-16_ohm_m2": 39.2, "lowest_plasma_frequency_eV": 1.87, "highest_plasma_frequency_eV": 2.24, "resistivity_times_mean_free_path_along_best_axis_1e-16_ohm_m2": 33.8, "resistivity_times_mean_free_path_along_worst_axis_1e-16_ohm_m2": 45.8}, "ground_state": {"method": "r²SCAN", "program": "dft", "energy_above_hull_meV_per_atom": 79, "magnetic_order": "none"}, "notes_on_the_results": {"notes": ["The plasma frequency is 2.24 eV along b, 2.00 at 3° from the normal to the bc plane and 1.87 at 3° from c, with a root mean square of 2.04. On their own k-mesh, these sums have 0.58 states per eV and atom at the Fermi level.", "The resistivity times λ is 33.8 × 10⁻¹⁶ Ω m² along b, 39.7 at 13° from the normal to the bc plane and 45.8 at 13° from c, with a harmonic mean of 39.2."]}, "run_times": {"this_property": ["r²SCAN single point with band energies, 7 runs (14 atoms, 108 k-points): from 34 s (bands at 128 k-points) to 2.2 min (bands at 947 k-points) on 16 vCPUs (Intel Xeon), summing to 8.8 min.", "BoltzTraP2, band interpolation and Boltzmann transport, 4 runs (14 atoms, 7 bands): from 2 s (51 irreducible k-points) to 4 s (947 irreducible k-points) on 4 vCPUs (Intel Xeon), summing to 11 s.", "Together these used 2.4 vCPU-hours."]}}